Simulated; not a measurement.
{"property": "XPS core-level shifts at a defect", "host": "monoclinic HfO₂", "formula": "HfO2", "space_group": "P2_1/c", "defect": "Sr on a site of Hf next to W on a site of Hf", "symbol": "Sr_Hf–W_Hf(0)", "charge": 0, "series": ["Core-level shifts of Sr in monoclinic HfO₂", "Core-level shifts of W in monoclinic HfO₂", "Core-level shifts of the host's atoms around a guest on a site of Hf next to W on a site of Hf in monoclinic HfO₂"], "method": "Every value is calculated by DFT, and not measured, in the plane-wave PAW program VASP 6.6.1. The cell has 144 sites, on a lattice from r²SCAN in our DFT code, with one mean-value k-point, a cutoff of 410 eV and the PAW files Hf_sv_GW, O, Sr_sv and W_sv. The start is the lowest state of this charge in an earlier search of many sites, shapes and spins, in r²SCAN and HSE06. Its relaxation is in the meta-GGA r²SCAN, as a closed shell. That state's bonds, charges and core levels are used to choose at most three atoms, within 5.5 Å of the defect. On that structure, r²SCAN, the screened hybrid HSE06 and the GGA PBEsol give each one's binding energy as the difference of two total energies (ΔSCF), without and with a whole core hole. Its electron leaves the cell, the valence electrons relax, and the atoms and the other core electrons are held. The hole has no spin, and there is no spin–orbit coupling. Such an energy holds a constant of the PAW file, so only its shift is given, from a reference in the same supercell. Our own code aligns each cell with the perfect one by its far atoms' core levels, and takes out the potential of a charged defect's images, as Kumagai and Oba's point charges (Phys. Rev. B 89, 195205) in the crystal's calculated static permittivity. Bader charges are from critic2, with the smooth valence density summed in the whole density's basins, so they can differ from all-electron ones. The warm-ups start from neutral atoms' density, which in a charged cell draws a harmless warning from VASP's mixer (BRMIX).", "definitions": "A positive shift is to a higher binding energy. It's that between two peaks of one sample, with one Fermi level, in the limit of few defects. A defect that moves the Fermi level also moves all the peaks together, which isn't counted. A charged defect's own potential is counted, with no screening by free carriers or by a nearby defect of the other sign. The initial-state part is from the Kohn–Sham core level in the ground state, and the screening part is the rest, which is negative where the electrons screen the hole better than at the reference. The final state is the one that an SCF with a closed shell reached, and there are no satellites, widths or intensities. Few atoms lie beside a dilute defect, so a shift doesn't show that its peak could be seen. A small v is a vacancy.", "lab_check": "This method missed its lab check, whose mark was a mean miss of 25%. On 36 shifts of a host's atom with one or two known bonds changed, r²SCAN's mean miss was 0.63 eV, or 56% of the measured shifts' mean size (59% in HSE06 and 52% in PBEsol). Of the 34 that were measured at 0.3 eV or more, it gave 33 the right sign and 1 almost no shift, but it gave the smaller shift of Si–H in silicon the wrong sign. All are lines of O, C, Si, Ge or As, so no metal's line was checked, and none was measured at a lone defect in a bulk crystal. They are of the same bond at a surface, at an interface or in a film, where its strain, screening and charge differ. Our shift was too large in 13 of the 14 where our defect was charged (mostly O–H), and too small in 15 of the 22 where it was neutral. On 6 shifts between two forms of a guest, mostly in heavily doped or implanted samples, r²SCAN's mean miss was 2.55 eV (89%), with every sign right. Most of that miss is from two shifts in SiO₂ between forms of opposite charge, which it made about 2.5 times too large.", "known_error": "In our tests in r²SCAN, a cell about twice as large moved 35 shifts at 16 charged defects by a mean 0.02 eV (1.5% of their mean size) and at most 0.08, and 12 shifts at 6 neutral ones by a mean 0.04 eV (6%) and at most 0.15, at a deep defect in silicon. A cutoff of 600 eV with harder PAW files for the light elements moved 20 shifts by a mean 0.01 eV (0.7%). Like atoms' core levels in the perfect cells differ by up to 0.04 eV, and mostly by under 0.01, so a shift of under 0.1 eV means little. Searching 61 defects again, with three times the random moves, found a lower state at 7 of their 183 stable charges (4%).", "lines": [{"line": "Sr 3d", "atom": "Sr1", "which": "the defect's own Sr", "neighbours_in_r²SCAN": "7 O at 2.27 to 2.49 Å", "Bader_charge_in_r²SCAN_e": 1.59, "against": "the line of Sr_Hf(-2) in the same crystal", "shift_eV": {"r²SCAN": 0.64, "HSE06": 0.66, "PBEsol": 0.62}, "agreement_between_methods": "The three methods agree on the sign. They span 0.04 eV, or 6% of their mean size.", "parts_in_r²SCAN_eV": {"initial_state": 0.64, "screening": 0.0}, "alignment_and_images_included_in_r²SCAN_eV": 0.35, "reference_sites_in_r²SCAN": [{"neighbours": "7 O at 2.27 to 2.46 Å", "Bader_charge_e": 1.57}]}, {"line": "W 4f", "atom": "W2", "which": "the defect's own W", "neighbours_in_r²SCAN": "7 O at 1.83 to 2.25 Å", "Bader_charge_in_r²SCAN_e": 3.02, "against": "the line of W_Hf(+2) in the same crystal", "shift_eV": {"r²SCAN": -0.57, "HSE06": -0.59, "PBEsol": -0.55}, "agreement_between_methods": "The three methods agree on the sign. They span 0.04 eV, or 7% of their mean size.", "parts_in_r²SCAN_eV": {"initial_state": -0.63, "screening": 0.06}, "alignment_and_images_included_in_r²SCAN_eV": -0.42, "reference_sites_in_r²SCAN": [{"neighbours": "7 O at 1.87 to 2.19 Å", "Bader_charge_e": 3.05}]}, {"line": "O 1s", "atom": "O3", "which": "the O whose bonds the defect changes most, or one of several such, which is on or near a site of its own, 1.8 Å from the nearest part of the defect", "neighbours_in_r²SCAN": "1 W at 1.83 Å, 1 Hf at 2.21 Å and 1 Sr at 2.49 Å", "Bader_charge_in_r²SCAN_e": -1.11, "against": "the line of O on the same kind of site in the perfect crystal", "shift_eV": {"r²SCAN": 0.64, "HSE06": 0.68, "PBEsol": 0.59}, "shift_from_the_mean_line_of_all_its_sites_eV": {"r²SCAN": 0.4, "HSE06": 0.42, "PBEsol": 0.35}, "agreement_between_methods": "The three methods agree on the sign. They span 0.09 eV, or 14% of their mean size.", "parts_in_r²SCAN_eV": {"initial_state": 1.12, "screening": -0.48}, "alignment_and_images_included_in_r²SCAN_eV": -0.06, "reference_sites_in_r²SCAN": [{"share": 0.5, "neighbours": "4 Hf at 2.14 to 2.25 Å", "Bader_charge_e": -1.35, "shift_from_the_mean_eV": 0.24}, {"is_this_atom's": true, "share": 0.5, "neighbours": "3 Hf at 2.04 to 2.14 Å", "Bader_charge_e": -1.29, "shift_from_the_mean_eV": -0.24}]}], "structure_in_r²SCAN": {"shape": "One Sr lies on a 7-fold site of Hf, with 7 O at 2.27 to 2.49 Å. One W lies on a 7-fold site of Hf, with 7 O at 1.83 to 2.25 Å. Those two atoms are 3.35 Å apart.", "largest_force_eV_per_Å": 0.04, "triplet_above_the_closed_shell_at_this_structure_and_k_point_eV": 3.12, "nearest_and_most_shifted_atoms": {"columns": "atom, x, y and z (Å from the defect's middle), Bader charge (e), and initial-state shift (eV; Hf 4f, O 1s, Sr 3d and W 4f) from its own site in the perfect crystal, or for one of the defect's own atoms from its reference", "rows": ["Sr1 -1.210 0.194 -1.139 +1.59 +0.64", "W2 1.211 -0.194 1.139 +3.02 -0.63", "O3 -0.261 0.890 1.057 -1.11 +1.12", "O4 0.794 -0.785 -0.609 -1.17 +0.63", "O5 0.094 -1.596 1.756 -1.18 +1.23", "O6 1.900 1.232 2.438 -1.28 +0.54", "O7 2.279 -1.149 2.701 -1.29 +0.59", "O8 2.905 -1.179 0.282 -1.29 +0.09", "O9 2.273 1.381 -0.067 -1.32 +0.12", "O10 -0.061 2.033 -1.820 -1.28 -0.75", "O11 -2.040 -1.340 -2.658 -1.34 -0.49", "O12 -2.460 -1.394 0.184 -1.33 -0.30", "O13 -2.869 1.500 0.050 -1.35 -0.36", "O14 -2.481 1.430 -2.837 -1.35 -0.51", "Hf15 0.787 -2.324 3.742 +2.65 +0.14", "Hf16 -3.503 -2.313 -1.525 +2.65 -0.09"]}, "references": {"Sr_Hf(-2)": "One Sr lies on a 7-fold site of Hf, with 7 O at 2.27 to 2.46 Å.", "W_Hf(+2)": "One W lies on a 7-fold site of Hf, with 7 O at 1.87 to 2.19 Å."}, "primitive_cell_Å": ["5.1136 0.0000 -0.0068", "0.0000 5.1816 0.0000", "-0.8647 0.0000 5.2237"], "supercell_matrix": [[-1, 2, -1], [1, 2, 1], [2, -1, -1]], "nearest_image_Å": 12.4}, "run_times": ["r²SCAN relaxation in VASP, with core levels and a triplet's single point, 3 runs (144 atoms): 991 to 1,126 s each on 16 vCPUs (AMD EPYC, Intel Xeon).", "r²SCAN relaxation of the perfect cell in VASP, with core levels and Bader charges (144 atoms): 341 s on 16 vCPUs (AMD EPYC).", "r²SCAN single point in VASP, and its Bader charges in critic2, 4 runs (144 atoms): 242 to 330 s each on 16 vCPUs (AMD EPYC, Intel Xeon).", "r²SCAN single points without a core hole and with each, in VASP, from a semilocal warm-up, 4 runs (144 atoms): 500 to 1,433 s each on 16 vCPUs (AMD EPYC, Intel Xeon).", "HSE06 single point without a core hole, in VASP, from a semilocal warm-up, 4 runs (144 atoms): 1,089 to 2,319 s each on 16 vCPUs (AMD EPYC, Intel Xeon).", "HSE06 single point with a core hole, in VASP, from a semilocal warm-up, 7 runs (144 atoms): 1,147 to 2,330 s each on 16 vCPUs (AMD EPYC, Intel Xeon).", "PBEsol single points without a core hole and with each, in VASP, from a semilocal warm-up, 4 runs (144 atoms): 265 to 668 s each on 16 vCPUs (AMD EPYC).", "PBEsol single point without a core hole, in VASP, from a semilocal warm-up (144 atoms): 222 s on 16 vCPUs (AMD EPYC)."]}